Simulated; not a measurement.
{"property": "hyperfine couplings of a paramagnetic defect, as ESR and ENDOR would see them", "host": "zinc-blende GaAs", "formula": "GaAs", "defect": "Be on a site of Ga next to O on a site of As", "symbol": "Be_Ga–O_As", "charge": -1, "spin_S": "1/2", "method": "Every coupling is calculated by DFT, and not measured, in the plane-wave PAW program VASP 6.6.1 (a patched build), with the tensors as in Szász, Hornos, Marsman and Gali (Phys. Rev. B 88, 075202). Each is under its method's name: the screened hybrid HSE06; DD-PBE0, an unscreened hybrid with a share of 1/ε∞ = 0.086 of exact exchange (with ε∞ from r²SCAN in our DFT code); the meta-GGA r²SCAN; or the GGA PBEsol. With less exact exchange a trapped carrier tends to spread further. The cell has 216 sites, on r²SCAN's lattice from our DFT code, with one mean-value k-point, a cutoff of 400 eV and the PAW files As_GW, Be_sv, Ga_GW and O. The starting structure and the spin came from an earlier search over sites, shapes and spins, in r²SCAN and HSE06 in our DFT code. HSE06 relaxed it at that spin, aiming at forces under 0.05 eV/Å. Each method was then made self-consistent at that one structure and spin, from HSE06's orbitals. To show the one k-point's error, which is probably smaller in the hybrids, PBEsol was also run on a 2×2×2 Monkhorst–Pack mesh. The contact term includes VASP's perturbative term for the core's polarisation at O, which VASP finds with a GGA's potential in every method. It leaves out the frozen core's polarisation at As and Ga. No quadrupole coupling is given for Ga, as the field gradient there depends too much on the PAW file or on spin–orbit coupling. The calculation is scalar-relativistic, with no spin–orbit coupling, and so has no g shift and no orbital term. It has no vibrations either. Nuclear spins, moments and abundances are from EasySpin's table, after Stone (IAEA INDC(NDS)-0658 and 0650).", "lab_check": "For nuclei other than transition-metal guests' own, the method passed its check against 73 measured couplings of 45 centres: HSE06's median error in a coupling's size was 7%, with 65 within 30%. DD-PBE0's was 7%, r²SCAN's 10% and PBEsol's 19%. HSE06's median error in 16 measured quadrupole couplings' sizes was 8%, and 58 of 71 centres had the point group of their source's model. Signs weren't checked, and many of the measured values were read from abstracts or from others' tables. Another 8 measured centres have no finished calculation.", "known_error": "In tests in HSE06 on a few centres, the largest coupling of the atom with the most spin changed by up to 7% in a cell twice as large (5 centres, in SiC, AlN, Si₃N₄ and HfO₂), by up to 3% with a higher cutoff and finer grids (9 centres), and by under 1% when relaxed further (10). In the first two of those tests, weaker couplings changed by up to 11% and 6%. All of those were at the Γ point. For five more centres in smaller cells of InGaZnO₄, In₂O₃ and ZnO, three of them at a mean-value point, the higher cutoff and finer grids changed none by over 4%. In narrower gaps the spin reaches further, and the errors are larger: for Se⁺ in Si, in PBEsol, 512 sites on a mesh changed the nearest Si's coupling by about 20%, and a weaker one by over a factor of two. Each PAW file was tested on a few small radicals or free ions, against all-electron X2C in PySCF in the same functional, with the coupling's operator by our own code. Each isotope below has VASP's error in a for the worst test with s-like spin, and for the worst with pure p or d spin, whose a comes from polarisation alone, where there was such a test. Those errors are percentages of the all-electron HSE06 value, and a positive one lies on the side away from zero. With p or d spin, much of r²SCAN's and PBEsol's difference from HSE06 in a is this error in the core's treatment, so b and the atoms' spins compare the functionals more fairly. The field gradients weren't tested in that way. Quadrupole couplings of B, Zn, Ga, Ge and In may be somewhat off. Searching 61 defects again, with three times the random moves, found a lower state at 7 of their 183 stable charges (4%).", "definitions": "Couplings are for H = S·A·I, with the state's whole spin S, and include the sign of the isotope's magnetic moment. The isotropic part a is the contact term. The axial part b is half of the dipolar principal value of largest size, so an axial tensor has a + 2b along its axis and a − b across it. At g = 2, 28.0 MHz splits a line by 1 mT. Vzz is the electric field gradient's principal value of largest size, and η is |Vxx − Vyy|/|Vzz|. In the methods other than HSE06, b and Vzz are from the principal values whose axes lie nearest to HSE06's. An atom's spin is the net spin, in electrons, of all the space that is nearer to it than to any other atom, so a vacancy's is shared among its neighbours. The parts by angular momentum are those within its PAW sphere, which misses much of a diffuse orbital and can take in some of a neighbour's. Places are in Å from the defect's middle. They and the axes are in the Cartesian frame of the primitive cell below. A small v is a vacancy.", "notes": ["In the search this charge was never the lowest, at any Fermi level in the gap, so it would be seen only out of equilibrium, as after light or irradiation.", "The quadrupole coupling of Be may be somewhat too large, through its PAW file.", "In r²SCAN the a of Be is a little rough. "], "structure_in_HSE06": {"in_words": "One O lies 0.67 Å from a 4-fold site of As, with 1 Be at 1.62 Å and 2 Ga at 2.02 Å. One Be lies 0.57 Å from a 4-fold site of Ga, with 1 O at 1.62 Å and 3 As at 2.32 to 2.47 Å. Those two atoms are 1.62 Å apart.", "atoms_as_element_x_y_z_spin": ["O -0.39 0.39 -0.59 0.08", "Be 0.39 -0.39 0.59 0.01", "Ga -1.92 -0.50 -1.56 0.03", "Ga 0.50 1.92 -1.56 0.03", "As 1.92 -1.92 -0.28 0.00", "As 1.81 0.73 2.28 0.00", "As -0.73 -1.81 2.28 0.00", "Ga -2.24 2.24 1.06 0.41"]}, "spin_on_all_atoms_by_element": {"HSE06": {"As": 0.3, "Be": 0.01, "Ga": 0.6, "O": 0.08}, "DD-PBE0": {"As": 0.33, "Be": 0.01, "Ga": 0.58, "O": 0.08}, "r²SCAN": {"As": 0.32, "Be": 0.01, "Ga": 0.59, "O": 0.08}, "PBEsol": {"As": 0.35, "Be": 0.01, "Ga": 0.56, "O": 0.08}, "PBEsol on the mesh": {"As": 0.34, "Be": 0.01, "Ga": 0.56, "O": 0.08}}, "isotopes": {"¹⁷O": {"I": "5/2", "γ/2π_MHz/T": -5.774, "Q_barn": -0.0256, "natural_abundance_percent": 0.038, "tests_on_radicals": {"with s-like spin": {"all_electron_a_in_HSE06_MHz": -275, "VASP's_error_percent": {"HSE06": 3, "r²SCAN": 15, "PBEsol": 6}}, "with pure p spin": {"all_electron_a_in_HSE06_MHz": -58.8, "VASP's_error_percent": {"HSE06": 5, "r²SCAN": 69, "PBEsol": 19}}, "VASP's_error_in_b_in_HSE06_percent": 2}}, "⁹Be": {"I": "3/2", "γ/2π_MHz/T": -5.983, "Q_barn": 0.0529, "natural_abundance_percent": 100.0, "tests_on_radicals": {"with s-like spin": {"all_electron_a_in_HSE06_MHz": -180, "VASP's_error_percent": {"HSE06": 0, "r²SCAN": -8, "PBEsol": 1}}, "VASP's_error_in_b_in_HSE06_percent": -4}}, "⁶⁹Ga": {"I": "3/2", "γ/2π_MHz/T": 10.248, "Q_barn": 0.171, "natural_abundance_percent": 60.108, "tests_on_radicals": {"with s-like spin": {"all_electron_a_in_HSE06_MHz": 1783, "VASP's_error_percent": {"HSE06": 1, "r²SCAN": -4, "PBEsol": 1}}, "with pure p spin": {"all_electron_a_in_HSE06_MHz": -310, "VASP's_error_percent": {"HSE06": 6, "r²SCAN": 39, "PBEsol": 2}}, "VASP's_error_in_b_in_HSE06_percent": 3}}, "⁷⁵As": {"I": "3/2", "γ/2π_MHz/T": 7.315, "Q_barn": 0.314, "natural_abundance_percent": 100.0, "tests_on_radicals": {"with s-like spin": {"all_electron_a_in_HSE06_MHz": 1127, "VASP's_error_percent": {"HSE06": 2, "r²SCAN": -3, "PBEsol": 3}}, "with pure p spin": {"all_electron_a_in_HSE06_MHz": -25.0, "VASP's_error_percent": {"HSE06": 43, "r²SCAN": 218, "PBEsol": -30}}, "VASP's_error_in_b_in_HSE06_percent": 1}}}, "about_the_shells": "No symmetry was imposed on the runs. The approximate point group has those of the crystal's operations that keep the nearby atoms within 0.07 Å (0.2 Å in a flexible network, if its bonds match), and the main spins and their couplings within 15%, in HSE06 or on a mesh if one was run. Spins and tensors are averaged over it, since the supercell and its k-point often have less symmetry than the defect. Where they split like nuclei by more than that, the group found is too low. A shell is the nuclei of one element that lie about as far from the defect's middle and whose principal values match within about 5% of the largest, by symmetry or by chance. Its values are their mean, and its place, neighbours and axis are those of one of them. Only the defect's own atoms, those with the most spin and the most strongly coupled are given, and none that lies nearly as close to the defect's image in the next cell. The values are for one frozen structure, whose spin can be gathered on fewer atoms than ESR finds. A real centre that hops or tunnels between like distortions shows their average, and one on another of the host's sites may differ.", "approximate_point_group": "Cs", "shells": [{"nucleus": "¹⁷O", "count": 1, "role": "the defect's own", "place_Å": "-0.39 0.39 -0.59", "from_the_nearest_atom_with_the_most_spin_Å": 3.08, "neighbours": "1 Be at 1.62 Å and 2 Ga at 2.02 Å", "spin_on_each_atom": {"HSE06": 0.082, "DD-PBE0": 0.08, "r²SCAN": 0.082, "PBEsol": 0.079, "PBEsol on the mesh": 0.08}, "spin_in_its_sphere_in_HSE06": {"s": 0.012, "p": 0.033}, "isotropic_a_MHz": {"HSE06": -105, "DD-PBE0": -109, "r²SCAN": -105, "PBEsol": -111, "PBEsol on the mesh": -107}, "core's_part_of_a_in_HSE06_MHz": 3.81, "axial_b_MHz": {"HSE06": -7.52, "DD-PBE0": -7.32, "r²SCAN": -8.01, "PBEsol": -6.77, "PBEsol on the mesh": -6.82}, "principal_values_in_HSE06_MHz": [-121, -98.1, -97.8], "axis_of_b_in_HSE06": "0.69 -0.69 -0.21", "quadrupole_coupling_eQVzz/h_MHz": {"HSE06": 6.09, "DD-PBE0": 5.69, "r²SCAN": 5.8, "PBEsol": 5.32, "PBEsol on the mesh": 5.37}, "η_in_HSE06": 0.46}, {"nucleus": "⁹Be", "count": 1, "role": "the defect's own", "place_Å": "0.39 -0.39 0.59", "from_the_nearest_atom_with_the_most_spin_Å": 3.75, "neighbours": "1 O at 1.62 Å and 3 As at 2.32 to 2.47 Å", "spin_on_each_atom": {"HSE06": 0.01, "DD-PBE0": 0.011, "r²SCAN": 0.009, "PBEsol": 0.013, "PBEsol on the mesh": 0.013}, "spin_in_its_sphere_in_HSE06": {"p": 0.002}, "isotropic_a_MHz": {"HSE06": 0.1, "DD-PBE0": 0.0, "r²SCAN": 0.07, "PBEsol": 0.03, "PBEsol on the mesh": -0.73}, "axial_b_MHz": {"HSE06": -0.24, "DD-PBE0": -0.24, "r²SCAN": -0.24, "PBEsol": -0.24, "PBEsol on the mesh": -0.2}, "principal_values_in_HSE06_MHz": [0.44, -0.38, 0.23], "axis_of_b_in_HSE06": "0.64 -0.64 0.42", "quadrupole_coupling_eQVzz/h_MHz": {"HSE06": -0.95, "DD-PBE0": -0.92, "r²SCAN": -0.92, "PBEsol": -0.91, "PBEsol on the mesh": -0.92}, "η_in_HSE06": 0.48}, {"nucleus": "⁶⁹Ga", "count": 1, "role": "the one with the most spin in HSE06", "place_Å": "-2.24 2.24 1.06", "neighbours": "3 As at 2.46 Å", "spin_on_each_atom": {"HSE06": 0.41, "DD-PBE0": 0.358, "r²SCAN": 0.396, "PBEsol": 0.312, "PBEsol on the mesh": 0.323}, "spin_in_its_sphere_in_HSE06": {"s": 0.117, "p": 0.195, "d": -0.002}, "isotropic_a_MHz": {"HSE06": 1840, "DD-PBE0": 1567, "r²SCAN": 1771, "PBEsol": 1315, "PBEsol on the mesh": 1355}, "axial_b_MHz": {"HSE06": 78.8, "DD-PBE0": 69.8, "r²SCAN": 79.4, "PBEsol": 60.6, "PBEsol on the mesh": 62.4}, "principal_values_in_HSE06_MHz": [1998, 1762, 1761], "axis_of_b_in_HSE06": "-0.57 0.57 0.59"}, {"nucleus": "⁶⁹Ga", "count": 2, "place_Å": "-2.25 5.08 3.93", "from_the_nearest_atom_with_the_most_spin_Å": 4.05, "neighbours": "4 As at 2.45 to 2.46 Å", "spin_on_each_atom": {"HSE06": 0.026, "DD-PBE0": 0.025, "r²SCAN": 0.025, "PBEsol": 0.024, "PBEsol on the mesh": 0.024}, "spin_in_its_sphere_in_HSE06": {"s": 0.009, "p": 0.011, "d": 0.003}, "isotropic_a_MHz": {"HSE06": 138, "DD-PBE0": 138, "r²SCAN": 139, "PBEsol": 133, "PBEsol on the mesh": 123}, "axial_b_MHz": {"HSE06": 5.59, "DD-PBE0": 5.13, "r²SCAN": 5.96, "PBEsol": 4.55, "PBEsol on the mesh": 4.59}, "principal_values_in_HSE06_MHz": [149, 133, 131], "axis_of_b_in_HSE06": "0.80 -0.46 -0.39"}, {"nucleus": "⁶⁹Ga", "count": 1, "place_Å": "-5.10 5.10 1.11", "from_the_nearest_atom_with_the_most_spin_Å": 4.06, "neighbours": "4 As at 2.44 to 2.46 Å", "spin_on_each_atom": {"HSE06": 0.028, "DD-PBE0": 0.026, "r²SCAN": 0.027, "PBEsol": 0.024, "PBEsol on the mesh": 0.026}, "spin_in_its_sphere_in_HSE06": {"s": 0.008, "p": 0.013, "d": 0.004}, "isotropic_a_MHz": {"HSE06": 127, "DD-PBE0": 116, "r²SCAN": 123, "PBEsol": 97.7, "PBEsol on the mesh": 127}, "axial_b_MHz": {"HSE06": 6.49, "DD-PBE0": 5.98, "r²SCAN": 6.8, "PBEsol": 5.32, "PBEsol on the mesh": 5.43}, "principal_values_in_HSE06_MHz": [140, 121, 119], "axis_of_b_in_HSE06": "-0.46 0.46 0.76"}, {"nucleus": "⁷⁵As", "count": 1, "place_Å": "-3.69 3.69 -0.30", "from_the_nearest_atom_with_the_most_spin_Å": 2.46, "neighbours": "4 Ga at 2.44 to 2.46 Å", "spin_on_each_atom": {"HSE06": 0.064, "DD-PBE0": 0.06, "r²SCAN": 0.062, "PBEsol": 0.055, "PBEsol on the mesh": 0.056}, "spin_in_its_sphere_in_HSE06": {"s": 0.005, "p": 0.024, "d": 0.002}, "isotropic_a_MHz": {"HSE06": 103, "DD-PBE0": 81.5, "r²SCAN": 103, "PBEsol": 61.4, "PBEsol on the mesh": 77.6}, "axial_b_MHz": {"HSE06": 18.4, "DD-PBE0": 17.7, "r²SCAN": 18.7, "PBEsol": 16.3, "PBEsol on the mesh": 15.7}, "principal_values_in_HSE06_MHz": [139, 86.5, 81.8], "axis_of_b_in_HSE06": "0.63 -0.63 0.46", "quadrupole_coupling_eQVzz/h_MHz": {"HSE06": 16.1, "DD-PBE0": 19.8, "r²SCAN": 17.4, "PBEsol": 23.0, "PBEsol on the mesh": 20.8}, "η_in_HSE06": 0.44}, {"nucleus": "⁷⁵As", "count": 2, "place_Å": "-3.66 0.85 2.52", "from_the_nearest_atom_with_the_most_spin_Å": 2.46, "neighbours": "4 Ga at 2.44 to 2.46 Å", "spin_on_each_atom": {"HSE06": 0.051, "DD-PBE0": 0.049, "r²SCAN": 0.05, "PBEsol": 0.044, "PBEsol on the mesh": 0.047}, "spin_in_its_sphere_in_HSE06": {"s": 0.004, "p": 0.018, "d": 0.002}, "isotropic_a_MHz": {"HSE06": 89.5, "DD-PBE0": 78.5, "r²SCAN": 93.5, "PBEsol": 68.7, "PBEsol on the mesh": 61.5}, "axial_b_MHz": {"HSE06": 14.2, "DD-PBE0": 13.3, "r²SCAN": 14.3, "PBEsol": 11.7, "PBEsol on the mesh": 12.7}, "principal_values_in_HSE06_MHz": [118, 77.7, 73.0], "axis_of_b_in_HSE06": "-0.57 -0.48 0.66", "quadrupole_coupling_eQVzz/h_MHz": {"HSE06": 20.4, "DD-PBE0": 23.0, "r²SCAN": 21.4, "PBEsol": 25.0, "PBEsol on the mesh": 25.2}, "η_in_HSE06": 0.32}, {"nucleus": "⁷⁵As", "count": 2, "caution": "Some of these results are doubtful; see the notes after them.", "place_Å": "-0.83 6.50 5.35", "from_the_nearest_atom_with_the_most_spin_Å": 6.21, "neighbours": "4 Ga at 2.46 Å", "spin_on_each_atom": {"HSE06": 0.017, "DD-PBE0": 0.017, "r²SCAN": 0.018, "PBEsol": 0.017, "PBEsol on the mesh": 0.018}, "spin_in_its_sphere_in_HSE06": {"s": 0.003, "p": 0.007}, "isotropic_a_MHz": {"HSE06": 57.9, "DD-PBE0": 61.5, "r²SCAN": 61.3, "PBEsol": 65.0, "PBEsol on the mesh": 59.5}, "axial_b_MHz": {"HSE06": 5.29, "DD-PBE0": 5.26, "r²SCAN": 5.69, "PBEsol": 4.94, "PBEsol on the mesh": 5.41}, "principal_values_in_HSE06_MHz": [68.5, 53.3, 52.0], "axis_of_b_in_HSE06": "0.59 0.51 0.63", "quadrupole_coupling_eQVzz/h_MHz": {"HSE06": -5.81, "DD-PBE0": -6.53, "r²SCAN": -6.07, "PBEsol": -7.64, "PBEsol on the mesh": -2.16}, "η_in_HSE06": 0.9, "notes_on_the_results": {"caution": ["Between the one k-point and the mesh, PBEsol differs by over a third in this shell's quadrupole coupling, so every method is rough there."]}}], "agreement_between_methods": {"about": "Each is against HSE06. The overlap is 1 − Σ|s − s′|/Σ(|s| + |s′|) over all atoms, and is 1 where their spins are the same. The counts and the mean are over the shells above that have a principal value of 5 MHz or more in HSE06, and the mean is of the changes' sizes, in the principal value whose axis lies nearest to that of HSE06's largest.", "DD-PBE0": {"overlap_of_the_atoms'_spins": 0.94, "shells_with_the_same_sign_of_a": "7 of 7", "same_strongest_shell": true, "mean_change_in_the_largest_principal_value_percent": 8}, "r²SCAN": {"overlap_of_the_atoms'_spins": 0.97, "shells_with_the_same_sign_of_a": "7 of 7", "same_strongest_shell": true, "mean_change_in_the_largest_principal_value_percent": 3}, "PBEsol": {"overlap_of_the_atoms'_spins": 0.87, "shells_with_the_same_sign_of_a": "7 of 7", "same_strongest_shell": true, "mean_change_in_the_largest_principal_value_percent": 17}}, "host_crystal": {"space_group": "F-43m", "primitive_cell_Å": ["2.8340 -2.8341 0.0000", "-2.8340 0.0000 -2.8340", "2.8340 2.8341 0.0000"], "supercell_matrix": [[3, 6, 3], [3, 0, 3], [3, 0, -3]], "nearest_image_Å": 17}, "run_times": ["a rough start in PBEsol or PBEsol+U, an HSE06 relaxation, and the couplings in HSE06 and then in the three other methods, and in PBEsol on a mesh, in VASP (216 atoms): 20,485 s on 32 vCPUs (Intel Xeon)."]}